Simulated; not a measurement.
{"formula": "Li2Mn3I8", "space_group": "R-3m", "property": "Bader charges", "method": {"name": "r²SCAN+U+rVV10 (U = 1.7 eV on Mn), with Bader's analysis of the density", "program": "our DFT code", "known_error": "In our tests on over 100 crystals, our DFT code's and VASP's mean charges of an element differed by 0.01 e in the median, and by about 0.3 e at most, in perchlorates, where our DFT code's match a calculation with all the electrons."}, "notes": ["Sites are numbered by element in the order of the structure's list, and are given only where an element's atoms differ by 0.05 e or more.", "A Bader charge is not an oxidation state: in a salt it's usually smaller, and in an alloy it also counts how the atoms share the space.", "Our own script averages the atoms' charges, and gives any maximum of the density on a bond between two like atoms of a non-metal or metalloid to those atoms.", "The values leave out spin–orbit coupling.", "The remaining notes are on the crystal's structure and ground state.", "In our tests on five chlorides and bromides, the gap in r²SCAN with a U was up to 1.5 eV too narrow.", "With spin–orbit coupling a gap in r²SCAN+U+rVV10 is usually too narrow, so it needn't be nearer the real one than the gap without.", "r²SCAN+U+rVV10 can choose the wrong magnetic order, or give one to a crystal that really has none."], "caution": "The crystal's structure or ground state is in some doubt; see the notes after the results.", "structure": {"cell": {"a": 8.297, "c": 22.064}, "sites": [["Li", "6c", 0, 0, 0.3191], ["Mn", "9d", 0.5, 0, 0.5], ["I", "6c", 0, 0, 0.092], ["I", "18h", 0.1645, 0.8355, 0.2431]], "relaxed_in": "r²SCAN+U+rVV10 (U = 1.7 eV on Mn)", "starting_structure": "a calculated one, made by putting other elements into a structure from the Materials Project or the Crystallography Open Database and relaxing it with the learned potential PET-OMat"}, "values": {"mean_charges_e": {"Li": 0.92, "Mn": 1.22, "I": -0.69}, "charges_of_unlike_sites_e": {"I1": -0.61, "I2": -0.71}, "mean_basin_volumes_Å3": {"Li": 4.8, "Mn": 13.5, "I": 47.7}}, "ground_state": {"method": "r²SCAN+U+rVV10", "program": "our DFT code", "energy_above_hull_meV_per_atom": 52, "magnetic_order": "antiferromagnetic"}, "notes_on_the_results": {"notes": ["The remaining notes are on the crystal's structure and ground state.", "The ground state's band edges weren't searched for again with spin–orbit coupling, so its gap with that may be too wide."]}, "run_times": {"this_property": ["Our DFT code, r²SCAN+U+rVV10 single point with Bader charges (26 atoms, 49 k-points, spin-polarised): 62 s on 16 vCPUs (Intel Xeon)."]}}